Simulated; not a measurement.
{"formula": "Sm6RuO12", "space_group": "R-3", "property": "relaxed structure and formation energy", "method": {"name": "r²SCAN", "program": "our DFT code", "known_error": "On compounds of trivalent lanthanides with 4f in the core in our tests, it missed measured volumes by 1.5% and five formation enthalpies by 0.1 eV per atom on average. Its competing phases and elements may have used any of our builds. Put on one zero, their energies agreed within 0.13 meV per atom in nine of ten, but about one magnetic run in fifty ended in another state."}, "notes": ["A learned potential took the relaxation's first steps, and DFT finished it. No distortion of lower symmetry was looked for, except any that an order of spins or orbitals brings, so the crystal may be unstable against one.", "The hull is built from a list of measured and predicted phases of these elements, in the same method. Most of those were relaxed by a learned potential and then loosely by DFT, which in a few left the potential's cell as it was.", "A label such as O1 counts that element's sites, in the structure's order.", "The formation energy is relative to rhombohedral Sm, hcp Ru and O₂ molecules.", "Our list of phases has no other structure of this formula, so none was compared.", "Sm is calculated as trivalent, with its 4f electrons held in the core, so their moment and levels are left out. Its PAW file is pslibrary's, regenerated with an added f projector that was set by agreement with VASP.", "Holding 4f in the core leaves false steps in formation energy from one lanthanide to the next. In our tests against measurement, and relative to La₂O₃, the sesquioxides in plain r²SCAN are bound too weakly by 0.4 eV for each Pr, 0.25 for Nd and 0.1 for Sm, and too strongly by up to 0.1 for Tb to Er and 0.2 for Tm. Gd's and Lu's, with 4f in the valence, are 0.15 and 0.2 too weak on that scale. The steps are smaller in alloys. The energy above the hull mostly cancels these steps. A frozen 4f shell overstates the lanthanides' contraction. In our r²SCAN tests against measured cells, insulators' volumes were typically 2% too large with Pr or Nd and 1 to 2% too small with Dy to Tm, against 0.5% too large with Y, La or Lu. Sm's empty 4f level may really lie below the conduction band, and narrow the gap.", "The calculation leaves out spin–orbit coupling, which is strong on Ru, and can change or remove the moments, and with them the order and any gap.", "r²SCAN can choose the wrong magnetic order, or give one to a crystal that really has none."], "caution": "Some of these results are doubtful; see the notes after them.", "structure": {"cell": {"a": 9.967, "c": 9.566}, "sites": [["Sm", "18f", 0.0462, 0.2573, 0.6451], ["Ru", "3a", 0, 0, 0], ["O", "18f", 0.0364, 0.2255, 0.4028], ["O", "18f", 0.0418, 0.182, 0.8913]], "relaxed_in": "r²SCAN", "before_relaxation": {"source": "a calculated one from the Alexandria database", "space_group": "R-3", "cell": {"a": 10.04, "c": 9.638}, "sites": [["Sm", "18f", 0.0456, 0.257, 0.6448], ["Ru", "3a", 0, 0, 0], ["O", "18f", 0.0359, 0.2251, 0.4026], ["O", "18f", 0.0404, 0.1832, 0.8907]]}}, "values": {"formation_energy_eV_per_atom": -3.178, "energy_above_hull_meV_per_atom": 31, "band_gap_eV": 0.1, "gap_is_direct": false, "least_direct_gap_eV": 0.11, "density_g_per_cm3": 7.24, "volume_Å3_per_atom": 14.44, "magnetic_order_without_4f_moments": "ferromagnetic", "kind_of_order_is_decided_in_this_method": true, "net_moment_without_4f_moments_μB_per_formula_unit": 2.0, "dimensions_of_bonding": 3, "is_polar": false, "nearest_neighbours_Å": {"Ru–O": 1.95, "Sm–O": 2.25}, "neighbours": {"Sm": "7 O at 2.25 to 2.67 Å", "Ru": "6 O at 1.95 Å [RuO₆ octahedron, angles 86 to 94°]", "O1": "4 Sm at 2.25 to 2.34 Å", "O2": "1 Ru at 1.95 Å and 3 Sm (1 at 2.47, 1 at 2.49 and 1 at 2.67 Å)"}, "shortest_distances_of_other_pairs_Å": {"Sm–Ru": 3.63, "Sm–Sm": 3.65}, "lowest_mixture_of_other_formulas": [{"formula": "Sm3RuO7", "space_group": "Pna2_1", "share_of_atoms": 0.579, "formation_energy_eV_per_atom": -2.987, "structure_is_from": "the Materials Project"}, {"formula": "Sm2O3", "space_group": "Ia-3", "share_of_atoms": 0.263, "formation_energy_eV_per_atom": -3.729, "structure_is_from": "the Materials Project"}, {"formula": "Sm2O2(O2)", "space_group": "C2/m", "share_of_atoms": 0.158, "formation_energy_eV_per_atom": -3.156, "structure_is_by_analogy": true}], "energy_above_that_mixture_meV_per_atom": 31}, "notes_on_the_results": {"notes": ["Through its 7 O, Sm shares edges with 8 Sm and 1 Ru, and corners with 2 Sm and 1 Ru. Through its 6 O, Ru shares edges with 6 Sm, and corners with 6 Sm.", "The relaxed crystal is itself among the listed phases, one from Alexandria.", "A distortion to a lower symmetry strains the crystal by up to 0.7% and shifts atoms by up to 0.04 Å, which is averaged out in the structure that is given. Before that averaging, Ru has 6 O (2 at 1.92, 2 at 1.93 and 2 at 1.99 Å).", "The band gap is indirect, from a point near k = (0.58, 0.03, 0.21) to the zone-boundary point k = (0.5, 0, 0.5). At their nearest, the two edges' k-points lie 0.20 Å⁻¹ apart. Both edges of the gap belong to the majority spin. The least direct gap within one spin lies at the zone-boundary point k = (0.5, 0, 0.5). Here k is in the reciprocal axes of the conventional cell.", "Without a U, the gap in r²SCAN of a compound with moments on an open d shell can be several times too narrow."]}, "run_times": {"relaxation_and_ground_state": ["The learned potential PET-OMat, first guess at the structure, which DFT may not use (19 atoms): 11 s on 4 vCPUs (Intel Xeon).", "Our DFT code, r²SCAN single point, 3 runs (19 atoms): from 13 s (81 k-points, light settings) to 26 s (54 k-points, spin-polarised) on 4 vCPUs (Intel Xeon), summing to 56 s.", "Our DFT code, r²SCAN single point, 22 runs (spin-polarised): from 8 s (19 atoms, 100 k-points, light settings) to 4.0 min (38 atoms, 216 k-points) on 16 vCPUs, summing to 17 min.", "Our DFT code, r²SCAN relaxation, 4 runs (spin-polarised): from 30 s (19 atoms, 160 k-points, 5 steps) to 3.8 min (38 atoms, 96 k-points, 8 steps) on 16 vCPUs (Intel Xeon), summing to 6.8 min.", "Our DFT code, r²SCAN single point with band energies, 2 runs (19 atoms, 168 k-points, spin-polarised): 62 s (bands at 59 k-points) and 2.0 min (bands at 251 k-points) on 16 vCPUs (Intel Xeon).", "Together these used 7.3 vCPU-hours."]}}